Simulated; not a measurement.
{"formula": "Bi2O2S", "space_group": "I4/mmm", "property": "lattice thermal conductivity", "of": {"temperature_K": 300}, "method": {"name": "harmonic phonons by finite displacements in r²SCAN", "program": "Our DFT code for the forces and phonopy 4.13 for the interpolation, with our own scripts for the force constants and sums", "known_error": "In our tests of r²SCAN, 11 of 136 crystals with a measured structure had an imaginary mode, and in 7 crystals whose lowest mode was at 20i to 73i cm⁻¹, VASP's lay within 9 cm⁻¹ of it."}, "notes": ["The vibrations are calculated without spin–orbit coupling, which can shift them with such heavy atoms.", "The remaining notes are on the crystal's structure and ground state.", "Without spin–orbit coupling, the gap in r²SCAN of a compound of Pb, Bi or Po can be far wider than the real one, as it is in PbTe and Bi₂Te₃.", "With spin–orbit coupling a gap in r²SCAN is usually too narrow, so it needn't be nearer the real one than the gap without."], "caution": "Some of these results are doubtful; see the notes after them.", "values": {"conductivity_W_per_m_K": null}, "structure": {"cell": {"a": 3.839, "c": 12.029}, "sites": [["Bi", "4e", 0, 0, 0.356], ["O", "4d", 0, 0.5, 0.25], ["S", "2a", 0, 0, 0]], "relaxed_in": "r²SCAN", "starting_structure": "a calculated one from the Alexandria database"}, "ground_state": {"method": "r²SCAN", "program": "our DFT code", "energy_above_hull_meV_per_atom": 0, "magnetic_order": "none"}, "notes_on_the_results": {"notes": ["No conductivity was calculated, since the Boltzmann equation needs every phonon to be real.", "There are imaginary modes at 3 of the 10 wavevectors that were calculated. The lowest calculated mode is 36i cm⁻¹ at Γ. It has 82% of its kinetic energy on S and 11% on Bi, and moves the atoms mostly perpendicular to c. S moves furthest. So the crystal would distort at 0 K, unless zero-point motion prevents it. Heat can make such a structure stable, which harmonic phonons can't show."]}, "run_times": {"this_property": ["Our DFT code, r²SCAN single point, 18 runs: from 7 s (5 atoms, 256 k-points) to 28 s (10 atoms, 128 k-points) on 4 vCPUs (AMD EPYC), summing to 6.2 min.", "Our DFT code, r²SCAN single point, 18 runs (20 atoms, 64 k-points): 13 to 21 s each on 16 vCPUs (AMD EPYC), summing to 5.2 min.", "Our DFT code, r²SCAN DFPT permittivity and Born charges with their ground state (5 atoms, 147 k-points, 784-point k-mesh for the density and further k-points of its own for the field's response): 36 s on 4 vCPUs (AMD EPYC).", "phonopy, phonon spectrum and thermal properties from given force constants (5 atoms): 2 s on 4 vCPUs (AMD EPYC).", "phonopy, phonon density of states from given force constants (5 atoms): 2 s on 4 vCPUs (AMD EPYC).", "Together these used 1.9 vCPU-hours."]}}